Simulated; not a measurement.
{"formula": "VCrIr3", "space_group": "P-1", "property": "magnetic ground state among collinear orders", "method": {"name": "r²SCAN", "program": "dft", "known_error": "On metals of V to Ni other than oxides and halides in our tests, it told rightly whether a magnet has a net moment or is an antiferromagnet in 82 of 96, made strong magnets' net moments 14% too large on average, and gave moments to 13 of 22 that have no magnetic order. Its competing phases and elements may have used any of our builds. Put on one zero, their energies agreed within 0.13 meV per atom in nine of ten, but about one magnetic run in fifty ended in another state."}, "notes": ["The moments are spins alone, and a site's is that within a sphere whose radius is about 0.4 of its atom's shortest bond.", "A label such as Ir1 counts that element's sites, in the structure's order.", "The values with spin–orbit coupling rest on a further run, with no atom moved and the spins started along c. All the others leave it out.", "r²SCAN puts the magnetic metals Cr, Fe and Co too low in energy beside many of their compounds, so one that has been made can seem unstable, most of all where that element is among its competing phases.", "Plain r²SCAN's moments in the antiferromagnetic metals that we tested were about right where the measured ones are large, but 1 to 2 μB too high where those are about 2 μB or less. Plain r²SCAN also gives moments, small or large, to many metals that have no magnetic order."], "caution": "Some of these results are doubtful; see the notes after them.", "structure": {"cell": {"a": 4.611, "b": 5.324, "c": 6.082, "alpha": 101.73, "beta": 98.87, "gamma": 105.65}, "sites": [["V", "2i", 0.1153, 0.4502, 0.2038], ["Cr", "2i", 0.3136, 0.8648, 0.6088], ["Ir", "2i", 0.1004, 0.9451, 0.2038], ["Ir", "2i", 0.2823, 0.3544, 0.593], ["Ir", "2i", 0.4783, 0.7432, 0.9914]], "relaxed_in": "r²SCAN", "starting_structure": "a calculated one from the Alexandria database"}, "values": {"magnetic_order": "antiferromagnetic", "kind_of_order_is_decided_in_this_method": true, "net_moment_μB_per_formula_unit": 0.0, "site_moments_μB": {"Cr": [2.35, -2.35], "Ir1": [0.09, -0.09], "Ir3": [0.07, -0.07]}, "with_spin_orbit": {"sizes_of_spin_moments_μB": {"Cr": 2.35}}, "without_it_on_the_same_k_points": {"sizes_of_spin_moments_μB": {"Cr": 2.35}}, "list_of_orders": [{"order": "spins opposed in all of the Cr–Cr pairs at 2.77 Å, none at 3.71 Å, none at 3.90 Å and none at 4.56 Å", "energy_meV_per_magnetic_atom": -72}, {"order": "spins opposed in all of the Cr–Cr pairs at 2.77 Å, none at 3.71 Å, none at 3.90 Å and all at 4.56 Å", "energy_meV_per_magnetic_atom": -72}, {"order": "the ground state's order (spins opposed in all of the Cr–Cr pairs at 2.77 Å, all at 3.71 Å, all at 3.90 Å and all at 4.56 Å)", "energy_meV_per_magnetic_atom": -69}, {"order": "spins opposed in all of the Cr–Cr pairs at 2.77 Å, all at 3.71 Å, all at 3.90 Å and none at 4.56 Å", "energy_meV_per_magnetic_atom": -50}, {"order": "parallel spins", "energy_meV_per_magnetic_atom": 0}]}, "ground_state": {"method": "r²SCAN", "program": "dft", "energy_above_hull_meV_per_atom": 90}, "notes_on_the_results": {"notes": ["By their coarse meshes of k-points, the list's energies can be several meV off.", "Spins are opposed in all of the Cr–Cr pairs at 2.63 Å and in all at 3.75 Å. The spins form alternating (0 1 −1) layers, 2.2 Å apart.", "This is the lowest state found from 17 collinear starts. The list's distances and energies, per Cr, are from rougher runs with fewer k-points, on the structure relaxed from parallel spins. With the two compared states relaxed and with the full k-points, this state lies 99 meV per Cr below parallel spins. The order that is lowest in the list has no final run to set against this one, so the pattern of the opposed spins is in doubt. The list leaves out further states, from −26 up."]}}